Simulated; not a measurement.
{"molecule": "Rh(PF3)", "what": "How (trifluorophosphine)rhodium ionises, takes up an electron and breaks into ions, in the gas", "formula": "F3PRh", "ligands": {"PF3": "trifluorophosphine"}, "about": "Each species is calculated as one molecule in vacuum, in its lowest form found. Molecules are chosen to fill series, and some have never been made.", "series": ["The ions of M(PF3), in the gas", "The ions of RhL (L neutral), in the gas", "The ions of Rh(PF3)ₙ, in the gas", "Ions by the loss of PF3 from M(PF3), in the gas", "Ions by the loss of L from RhL (L neutral), in the gas", "Ions by the loss of PF3 from Rh(PF3)ₙ, in the gas"], "method": {"program": "PySCF 2.15.1, with density fitting. Our own code converges most of its orbitals, by direct minimisation, moves the atoms, and does some of its sums in a faster order.", "structures": "Relaxed in ωB97X-D3(BJ) and def2-TZVP (def2-SVP on C and H past 12 atoms), with core potentials beyond Kr, and with diffuse s and p functions for an anion. Differences of its forces gave the harmonic vibrations. Hirshfeld's charges and spins rest on spherical, spin-restricted Hartree–Fock atoms in their ground configurations, with fractional fillings.", "search": "A neutral's shapes, conformers and spins were searched with the learned potential OrbMol-v2, and then with DFT. Each ion was relaxed in its likely spins, first in def2-SVP, from the neutral's structure, from forms that the potential proposed and, with up to 8 atoms, from stretched and bent ones. It's the lowest form that any start reached, even if its bonds changed. Other isomers weren't searched for, and may lie lower.", "energies": "Differences of single points on those structures, with all electrons and scalar relativity (X2C), in x2c-TZVPPall with diffuse s, p and d functions (on H, x2c-TZVPall with a diffuse s). Each electronic state is the lowest found in ωB97X-D3(BJ), and the other methods start from it. Open shells are unrestricted, and so is a singlet where that was found to lower it. The main method is ωB97M-V, whose VV10 term is added after convergence, and B2GP-PLYP is a double hybrid. Each species has the spin that is lowest in ωB97M-V, unless all three other functionals put another lower. PBE0, and r²SCAN more so, tend to spread a hole or an extra electron too widely, which makes such ions too stable. An anion counts only if it holds its electron, in ωB97M-V and at its own structure, since the energy of one that doesn't depends on the basis.", "CCSD(T)": "On BHandHLYP's determinant of the same state, in x2c-QZVPPall with diffuse s to f functions (on H, x2c-TZVPPall with diffuse s and p). The empty orbitals are cut to the natural ones with fillings over about 10⁻⁴, and MP2 adds the rest. The valence is correlated, with the outer core of groups 1 to 12 and the filled d shell of groups 13 and 14. It isn't extrapolated to a complete basis.", "shared_terms": "Every method's value includes the same spin–orbit shift, from two-component X2C with Boettger's screening, in a split-valence basis, with 30% exact and 70% non-collinear Slater exchange, whose spin part is scaled where a transition metal's spin would otherwise change. In tests that scaling itself lowered a state by up to 0.14 eV (2% of an ionisation energy), and which states had it isn't recorded. The shift can also miss much of a degenerate level's lowering, which matters most in small radicals of heavy metals. Adiabatic values and thresholds are for 0 K, with the same unscaled zero-point energies. Vertical ones have none. An affinity is positive where the anion lies below the neutral.", "neutrals_whose_search_was_refined_in_PBE0-D3(BJ)_in_dft": ["PF3"]}, "checks_against_measurements": ["On 24 measured vertical ionisation energies of transition metals' compounds (d⁰ and d¹⁰ halides and oxides, metallocenes and two carbonyls), ωB97M-V is off by a mean of 0.22 eV (2.3%), which passes the limit of 5% that was set beforehand, as do its trends. It had no case like this one, so this counts as unchecked.", "On 23 measured adiabatic ionisation energies of transition metals' compounds (small oxides, carbonyls, Cp compounds and three monofluorides), ωB97M-V is off by a mean of 0.22 eV (2.9%), which passes the limit of 5% that was set beforehand, as do its trends. It had no case like this one, so this counts as unchecked.", "On 36 measured adiabatic electron affinities of transition metals' compounds (mostly oxides and carbonyls, with only two halides), ωB97M-V is off by a mean of 0.20 eV (9.8%), which passes the limit of 12% that was set beforehand, as do its trends. It had no case like this one, so this counts as unchecked.", "On 14 measured vertical detachment energies (two thirds of them of metal halides' closed-shell anions), ωB97M-V is off by a mean of 0.13 eV (2.7%), but that is too few to judge. It gave no value for 1 more. Its mean signed error is -2.0%, and its largest is 0.22 eV. Its differences between related molecules are 17% off, and 5 of the 5 that are clearly not zero have the right sign. The other methods' mean errors are PBE0-D3(BJ) 11.1% on 14, r²SCAN-D4 15.0% on 14, B2GP-PLYP-D3(BJ) 5.4% on 14, CCSD(T) 1.2% on 14.", "On 16 measured thresholds of dissociative ionisation (of halomethanes, three hydrides and three carbonyls), ωB97M-V is off by a mean of 0.25 eV (2.1%), which passes the limit of 3% that was set beforehand, as do its trends. It had no case like this one, so this counts as unchecked.", "Vertical affinities and the other thresholds have no check of their own."], "check_of_the_search": "120 of these molecules, of up to 25 atoms, were drawn at random and calculated again from other starts, with twice the search. Of 63 main-group ones, 59 kept their ionisation energies and adiabatic affinity within 0.05 eV (about 0.5% of an ionisation energy), and in 1 a value changed by over 0.2 eV or only one search found the ion. Of 57 with a transition metal, 54 kept their ionisation energies and adiabatic affinity within 0.05 eV (about 0.5% of an ionisation energy), and in none a value changed by over 0.2 eV or only one search found the ion.", "check_in_a_second_code": "Psi4 1.11 repeated ωB97M-V's single points for 56 small molecules drawn at random, from its own first guess and with no search for the electronic state. Of 99 adiabatic ionisation energies and affinities, 88 agree within 0.02 eV (about 0.2% of an ionisation energy, or 1% of an affinity), and 9 differ by over 0.1 eV. In 8 of those Psi4's total energies are the higher, as they would be if it stopped in a higher state. The median difference is 0.3 meV. ", "doubts": ["One determinant may give only part of the spin–orbit lowering of the free Rh, so thresholds that produce it may be too high.", "One determinant may give only part of the spin–orbit lowering of the free Rh⁺, so thresholds that produce it may be too high.", "One determinant may give only part of the spin–orbit lowering of the free Rh⁻, so thresholds that produce it may be too high.", "Some of these results are doubtful; see the notes after them."], "ionisation": {"vertical_ionisation_energy": {"eV": {"ωB97M-V": 8.14, "PBE0-D3(BJ)": 8.07, "r²SCAN-D4": 8.03, "B2GP-PLYP-D3(BJ)": 8.3, "CCSD(T)": 8.22}, "agreement": "They agree on its sign, and span 0.27 eV (3% of ωB97M-V's).", "of_which_eV": {"spin–orbit": 0.01}}, "adiabatic_ionisation_energy": {"eV": {"ωB97M-V": 7.76, "PBE0-D3(BJ)": 7.72, "r²SCAN-D4": 7.77, "B2GP-PLYP-D3(BJ)": 7.94, "CCSD(T)": 7.85}, "agreement": "They agree on its sign, and span 0.22 eV (3% of ωB97M-V's).", "of_which_eV": {"zero-point": 0.01, "spin–orbit": 0.01}}, "the_ion's_relaxation_from_the_neutral's_structure_in_ωB97M-V_eV": -0.4, "the_orbital_that_is_emptied_in_ωB97M-V": {"percent_on": {"Rh 4d": 62, "Rh 5s": 22, "P 3s": 6, "P 3p": 5}, "rms_radius_Å": 1.5, "without_that_electron_it_is_a": "triplet"}}, "attachment": {"vertical_electron_affinity": {"eV": {"ωB97M-V": 0.82, "PBE0-D3(BJ)": 1.0, "r²SCAN-D4": 1.19, "B2GP-PLYP-D3(BJ)": 1.47, "CCSD(T)": 1.32}, "agreement": "They agree on its sign, and span 0.65 eV (79% of ωB97M-V's).", "of_which_eV": {"spin–orbit": -0.08}}, "adiabatic_electron_affinity": {"eV": {"ωB97M-V": 1.11, "PBE0-D3(BJ)": 1.28, "r²SCAN-D4": 1.49, "B2GP-PLYP-D3(BJ)": 1.7, "CCSD(T)": 1.55}, "agreement": "They agree on its sign, and span 0.59 eV (53% of ωB97M-V's).", "of_which_eV": {"zero-point": 0.02, "spin–orbit": -0.08}}, "anion's_vertical_detachment_energy": {"eV": {"ωB97M-V": 1.45, "PBE0-D3(BJ)": 1.6, "r²SCAN-D4": 1.75, "B2GP-PLYP-D3(BJ)": 2.02, "CCSD(T)": 1.89}, "agreement": "They agree on its sign, and span 0.57 eV (39% of ωB97M-V's).", "of_which_eV": {"spin–orbit": -0.08}}, "the_ion's_relaxation_from_the_neutral's_structure_in_ωB97M-V_eV": -0.28, "the_extra_electron's_orbital_in_the_relaxed_anion_in_ωB97M-V": {"percent_on": {"Rh 4d": 99}, "rms_radius_Å": 1.1, "without_that_electron_it_is_a": "doublet"}}, "breaking": {"a_threshold_is": "The least energy that an electron has to bring, for two parts at rest in their lowest forms. An ion can appear later than that, since no barrier or rate of breaking is calculated, and attachment happens only at the molecule's resonances, which aren't calculated either. A negative threshold means that the step gives out energy. To break a bond into neutrals or an ion pair, an electron usually has to excite the molecule first, which can take several eV more than the energy given. Only the breaks that are listed were calculated, and another, such as one within a ligand or the loss of H2 or HX, may need less.", "breaks": [{"parts": [{"species": "Rh", "name": "rhodium atom", "spins": {"Rh": "quartet", "Rh⁺": "triplet", "Rh⁻": "triplet"}, "in_ωB97M-V_eV": {"adiabatic ionisation energy": 7.11, "adiabatic electron affinity": 1.0}}, {"species": "PF3", "name": "phosphorus trifluoride", "spins": {"PF3": "singlet", "PF3⁺": "doublet", "PF3⁻": "doublet"}, "in_ωB97M-V_eV": {"adiabatic ionisation energy": 11.4, "adiabatic electron affinity": -0.36}}], "thresholds": [{"bond dissociation energy at 0 K": "Rh(PF3) → Rh + PF3", "eV": {"ωB97M-V": 2.27, "PBE0-D3(BJ)": 2.17, "r²SCAN-D4": 2.33, "B2GP-PLYP-D3(BJ)": 2.38, "CCSD(T)": 2.24}, "agreement": "They agree on its sign, and span 0.21 eV (9% of ωB97M-V's).", "of_which_eV": {"zero-point": -0.04, "spin–orbit": 0.0}}, {"dissociative ionisation": "e⁻ + Rh(PF3) → Rh⁺ + PF3 + 2 e⁻", "eV": {"ωB97M-V": 9.38, "PBE0-D3(BJ)": 9.69, "r²SCAN-D4": 10.03, "B2GP-PLYP-D3(BJ)": 9.78, "CCSD(T)": 9.67}, "agreement": "They agree on its sign, and span 0.65 eV (7% of ωB97M-V's).", "of_which_eV": {"zero-point": -0.04, "spin–orbit": 0.0}, "dissociation_energy_of_Rh(PF3)⁺_into_these_in_ωB97M-V_eV": 1.62}, {"dissociative ionisation": "e⁻ + Rh(PF3) → Rh + PF3⁺ + 2 e⁻", "eV": {"ωB97M-V": 13.67, "PBE0-D3(BJ)": 13.35, "r²SCAN-D4": 13.35, "B2GP-PLYP-D3(BJ)": 13.64, "CCSD(T)": 13.57}, "agreement": "They agree on its sign, and span 0.32 eV (2% of ωB97M-V's).", "of_which_eV": {"zero-point": -0.01, "spin–orbit": 0.0}, "dissociation_energy_of_Rh(PF3)⁺_into_these_in_ωB97M-V_eV": 5.91}, {"dissociative attachment": "e⁻ + Rh(PF3) → Rh⁻ + PF3", "eV": {"ωB97M-V": 1.26, "PBE0-D3(BJ)": 1.25, "r²SCAN-D4": 1.32, "B2GP-PLYP-D3(BJ)": 1.41, "CCSD(T)": 1.1}, "agreement": "They agree on its sign, and span 0.31 eV (25% of ωB97M-V's).", "of_which_eV": {"zero-point": -0.04, "spin–orbit": 0.0}, "dissociation_energy_of_Rh(PF3)⁻_into_these_in_ωB97M-V_eV": 2.38}, {"dissociative attachment": "e⁻ + Rh(PF3) → Rh + PF3⁻", "eV": {"ωB97M-V": 2.63, "PBE0-D3(BJ)": 2.37, "r²SCAN-D4": 2.5, "B2GP-PLYP-D3(BJ)": 2.72, "CCSD(T)": 2.68}, "agreement": "They agree on its sign, and span 0.35 eV (13% of ωB97M-V's).", "of_which_eV": {"zero-point": -0.13, "spin–orbit": 0.0}, "dissociation_energy_of_Rh(PF3)⁻_into_these_in_ωB97M-V_eV": 3.75}, {"ion pair": "e⁻ + Rh(PF3) → Rh⁺ + PF3⁻ + e⁻", "eV": {"ωB97M-V": 9.74, "PBE0-D3(BJ)": 9.9, "r²SCAN-D4": 10.2, "B2GP-PLYP-D3(BJ)": 10.12, "CCSD(T)": 10.12}, "agreement": "They agree on its sign, and span 0.46 eV (5% of ωB97M-V's).", "of_which_eV": {"zero-point": -0.13, "spin–orbit": 0.0}}]}], "notes": ["In ωB97M-V the lowest dissociative ionisation here is e⁻ + Rh(PF3) → Rh⁺ + PF3 + 2 e⁻, at 9.38 eV. It's the lowest in the other methods too.", "In ωB97M-V the lowest dissociative attachment here is e⁻ + Rh(PF3) → Rh⁻ + PF3, at 1.26 eV. It's the lowest in the other methods too."]}, "structures": [{"species": "Rh(PF3)", "spin": "doublet", "⟨S²⟩_in_ωB97M-V": 0.75, "spins_relaxed": ["doublet", "quartet"], "starts_relaxed": {"by the learned potential": 38, "by DFT": 10}, "in_ωB97X-D3(BJ)": {"parts": [{"part": "Rh", "count": 1, "Hirshfeld_charge_e": 0.1, "Hirshfeld_spin": 1.02}, {"part": "PF3", "count": 1, "distances_Å": {"Rh–P": 2.097}, "Hirshfeld_charge_e": -0.1, "Hirshfeld_spin": -0.02}], "zero_point_energy_eV": 0.28, "harmonic_wavenumbers_cm⁻¹": "170 174 297 361 362 539 862 862 896", "atoms_Å": "Rh 0.000 0.000 0.000; F -2.112 1.442 -1.913; P -0.588 1.277 -1.555; F -0.078 1.026 -3.023; F -0.243 2.812 -1.500"}}, {"species": "Rh(PF3)⁺", "spin": "triplet", "⟨S²⟩_in_ωB97M-V": 2.0, "spins_relaxed": ["singlet", "triplet"], "electronic_energies_of_other_low_spins_over_this_one_eV": {"singlet": {"ωB97M-V": 0.22, "PBE0-D3(BJ)": 0.25, "r²SCAN-D4": 0.29, "B2GP-PLYP-D3(BJ)": 0.29, "note": "This is a mixture of spins (⟨S²⟩ is 0.82 in ωB97M-V), so the pure singlet's gap may differ much. It's probably about twice as large."}}, "starts_relaxed": {"by the learned potential": 24, "by DFT": 6}, "in_ωB97X-D3(BJ)": {"parts": [{"part": "Rh", "count": 1, "Hirshfeld_charge_e": 0.68, "Hirshfeld_spin": 1.91}, {"part": "PF3", "count": 1, "distances_Å": {"Rh–P": 2.253}, "Hirshfeld_charge_e": 0.32, "Hirshfeld_spin": 0.09}], "zero_point_energy_eV": 0.294, "harmonic_wavenumbers_cm⁻¹": "156 157 222 359 360 519 956 1003 1003", "atoms_Å": "Rh 0.000 0.000 0.000; F -2.133 1.483 -1.916; P -0.625 1.386 -1.663; F -0.079 1.050 -3.054; F -0.223 2.855 -1.497"}}, {"species": "Rh(PF3)⁻", "spin": "singlet", "spins_relaxed": ["singlet", "triplet"], "electronic_energies_of_other_low_spins_over_this_one_eV": {"triplet": {"ωB97M-V": 0.52, "PBE0-D3(BJ)": 0.5, "r²SCAN-D4": 0.57, "B2GP-PLYP-D3(BJ)": 0.89}}, "starts_relaxed": {"by the learned potential": 20, "by DFT": 7}, "in_ωB97X-D3(BJ)": {"parts": [{"part": "Rh", "count": 1, "Hirshfeld_charge_e": -0.44}, {"part": "PF3", "count": 1, "distances_Å": {"Rh–P": 1.986}, "Hirshfeld_charge_e": -0.56}], "zero_point_energy_eV": 0.257, "harmonic_wavenumbers_cm⁻¹": "186 186 333 354 354 551 690 691 807", "atoms_Å": "Rh 0.000 0.000 0.000; F -2.107 1.449 -1.922; P -0.557 1.213 -1.471; F -0.080 1.046 -3.022; F -0.252 2.815 -1.497"}}], "notes_on_the_results": {"doubts": ["ωB97M-V is 0.50 eV from CCSD(T) for the vertical electron affinity (and over 0.35 eV for the adiabatic electron affinity, the anion's vertical detachment energy and 1 threshold), so the main value is unsure.", "The doublet of Rh lies too close to its quartet to be sure of its spin."]}, "run_times": ["search over shapes, conformers and spins, with the learned potential OrbMol-v2 (5 atoms): 26 s on 4 vCPUs (AMD EPYC).", "ωB97X-D3(BJ) relaxations of a neutral species, with its vibrations, and its single points in four functionals and with spin–orbit coupling, and its ions at that structure, its Hartree–Fock orbitals and its dipole in small fields, in PySCF, 3 runs (1 to 5 atoms): 63 to 1,440 s each on 4 vCPUs (AMD EPYC).", "CCSD(T) in a quadruple-zeta basis, in PySCF, 6 runs (5 atoms): 273 to 1,473 s each on 16 vCPUs (AMD EPYC).", "search over the ions' shapes, conformers and spins, with the learned potential OrbMol-v2, 2 runs (4 to 5 atoms): 16 to 19 s each on 4 vCPUs (AMD EPYC, Intel Xeon).", "ωB97X-D3(BJ) relaxations of a cation, with its vibrations, and its single points in four functionals and with spin–orbit coupling, in PySCF, 3 runs (1 to 5 atoms): 38 to 536 s each on 4 vCPUs (AMD EPYC).", "ωB97X-D3(BJ) relaxations of an anion, with its vibrations, and its single points in four functionals and with spin–orbit coupling, in PySCF, 3 runs (1 to 5 atoms): 69 to 955 s each on 4 vCPUs (AMD EPYC).", "CCSD(T) in a quadruple-zeta basis, in PySCF, 3 runs (1 atoms): 29 to 63 s each on 4 vCPUs (AMD EPYC).", "CCSD(T) in a quadruple-zeta basis, in PySCF, 3 runs (4 atoms): 95 to 229 s each on 8 vCPUs (AMD EPYC)."]}